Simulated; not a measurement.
{"formula": "LaIrSn3", "space_group": "Pmn2_1", "property": "Mössbauer parameters", "of": {"nucleus": "119Sn"}, "method": {"name": "r²SCAN", "program": "dft", "known_error": "In our tests its isomer shifts missed 27 measured ones by 0.12 mm/s on average, and its splittings were typically a quarter off, and too large for tin(II)."}, "notes": ["The parameters are for atoms at rest. Velocities are for the γ ray of 23.87 keV. The splitting has the sign of eQVzz, for the excited level's tabulated quadrupole moment Q of −132 mb (Stone, IAEA, INDC(NDS)-0833, 2021). A site's number counts its element's sites in the structure's order.", "The isomer shift is against CaSnO₃ or SnO₂, from the density at the nucleus by a straight line that is fitted to the measured shifts of 27 sites. How well it ranks similar crystals hasn't been tested.", "Spin–orbit coupling is left out, which can move the gradients at and beside Ir and Sn. In our tests it moved some heavy elements' by next to nothing, and Bi's in Bi₂Se₃ by over half.", "Where the asymmetry is near 1, the signs and Vzz's axis say little."], "structure": {"cell": {"a": 6.749, "b": 6.096, "c": 6.249}, "sites": [["La", "2a", 0, 0.1354, 0], ["Ir", "2a", 0, 0.6055, 0.2375], ["Sn", "2a", 0, 0.8946, 0.5386], ["Sn", "4b", 0.2408, 0.3353, 0.4376]], "relaxed_in": "r²SCAN", "starting_structure": "a calculated one from the Alexandria database"}, "values": {"sites": {"Sn1": {"isomer_shift_mm_per_s": 2.11, "quadrupole_splitting_mm_per_s": 1.9, "Vzz_1e21_V_per_m2": -22.3, "asymmetry": 0.42, "Vzz_axis": "towards a neighbouring Ir"}, "Sn2": {"isomer_shift_mm_per_s": 2.0, "quadrupole_splitting_mm_per_s": -2.62, "Vzz_1e21_V_per_m2": 28.1, "asymmetry": 0.89, "Vzz_axis": "at 86° to its shortest bond (to Ir)"}}, "mean_isomer_shift_mm_per_s": 2.04}, "ground_state": {"method": "r²SCAN", "program": "dft", "energy_above_hull_meV_per_atom": 31, "magnetic_order": "none"}, "notes_on_the_results": {"notes": ["By Löwdin's projections, Sn1's valence shell holds 1.46 s and 2.71 p electrons, of which the p orbital along the axis of Vzz holds 1.03 electrons, and the two across it 0.84 each on average; Sn2's valence shell holds 1.44 s and 2.61 p electrons, of which the p orbital along the axis of Vzz holds 0.71 electrons, and the two across it 0.95 each on average. These counts move charge from anions to cations, so they compare only between sites with like neighbours, and to about 0.03 electron. In our tests such counts followed large changes of a gradient, but not always those of about 10%. In a few test crystals an s electron was worth about +3.6 mm/s of shift, and a p electron −0.4."]}, "run_times": {"this_property": ["r²SCAN single point with electric field gradients, 2 runs (10 atoms): 27 s (1,540 k-points) and 29 s (720 k-points) on 16 vCPUs.", "r²SCAN single point (10 atoms, 320 k-points): 49 s on 4 vCPUs (AMD EPYC).", "Together these used 18 vCPU-minutes."]}}